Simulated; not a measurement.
{"reaction": "TeCl(NEt2) → TeCl + NEt2", "what": "Loss of NEt2 from chloro(diethylamido)tellurium as a radical, in the gas", "ligands": {"NEt2": "diethylamido"}, "about": "Each species is calculated as one uncharged molecule in vacuum, in its lowest form found, whatever its form in a real solid, liquid or vapour. Molecules are chosen to fill series, and some have never been made.", "series": ["Loss of NEt2 from MCl(NEt2) as a radical, in the gas", "Loss of X from TeClX as a radical, in the gas", "Loss of NEt2 from Te(NEt2)Z as a radical, in the gas"], "method": {"program": "The DFT code, in Gaussian basis sets, with all electrons and scalar relativity (X2C).", "structures": "Shapes, conformers and spins were searched with the learned potential OrbMol-v2. The lowest few of each spin were then relaxed in PBE0-D3(BJ), which also gave the harmonic vibrations. That used x2c-TZVPPall on C and H, and the energies' basis on other atoms.", "energies": "Single points on those structures, each with a search for lower electronic states, in x2c-TZVPPall (quadruple zeta from K on) with added diffuse functions, and with no counterpoise correction. Open shells are unrestricted, and so is a singlet where that lowers it. Each species has the spin that is lowest in ωB97M-V, which is the main method. ωB97M(2) is a double hybrid.", "CCSD(T)": "On restricted Hartree–Fock orbitals, in x2c-TZVPPall, plus MP2's change on going to x2c-QZVPPall with added diffuse functions. Hf to Hg instead have cc-pwCVTZ-PP and cc-pwCVQZ-PP, with core potentials. The valence is correlated, with any shells just under it, and the rest is frozen. It isn't extrapolated to a complete basis.", "thermal_terms": "An ideal gas at 1 bar, of rigid rotors with PBE0-D3(BJ)'s unscaled harmonic vibrations. The entropy of modes under about 100 cm⁻¹ is damped by Grimme's formula. Only one conformer counts, so entropies and free energies of floppy molecules are rough. All the methods share these terms, and the spin–orbit shift.", "charges_and_bond_orders": "Intrinsic charges and spin populations come from the DFT code's own form of intrinsic atomic orbitals, and bond orders are Wiberg–Mayer indices in similar orbitals.", "spin_orbit_coupling": "Its shift is that of self-consistent two-component PBE0, in a triple-zeta basis with spin–orbit core potentials on heavy atoms. A light degenerate radical has its first-order lowering instead, and a free F, Cl or Br atom has its hydride's shift plus that lowering (an atom's from the DFT code's built-in PBE atom)."}, "check_against_measurements": "This reaction counts as unchecked, as the check had too few cases like it. On 36 measured main-group bond enthalpies (nearly all to H, halogens or alkyls, and none of them to Ga or In), ωB97M-V is off by a mean of 10 kJ/mol (3.1%), and passes the marks that were set beforehand.", "check_of_the_search": "Of 139 random reactions that were searched again, with 2.5 times the effort and other random starts, 0 of 263 species and 2 of 32 saddles came out over 4 kJ/mol lower. The largest fall in a barrier was 41 kJ/mol (13%). The reaction enthalpies moved by a mean of 0.1 kJ/mol (0.04%). That leaves out 1 whose repeat hadn't ended.", "doubts": ["TeCl has a degenerate ground state, whose spin–orbit lowering (about 22 kJ/mol to first order) is treated only roughly, and may be missed in part or wholly. Every method shares that error."], "products_less_reactants": {"enthalpy_at_298_K_kJ_per_mol": {"ωB97M-V": 185.3, "PBE0-D3(BJ)": 185.8, "r²SCAN-D4": 174.0, "ωB97M(2)": 201.8, "CCSD(T)": 199.2}, "agreement": "The 5 values agree on its sign. They span 28 kJ/mol, or 15% of ωB97M-V's.", "its_parts_kJ_per_mol": {"ωB97M-V electronic energy": 222.3, "spin–orbit shift": -25.8, "PBE0-D3(BJ) zero-point energy": -13.1, "heating to 298 K": 1.8}, "PBE0-D3(BJ)_entropy_at_298_K_J_per_mol_K": 167, "ωB97M-V_Gibbs_energy_at_1_bar_kJ_per_mol": {"298 K": 135, "500 K": 101, "700 K": 66}, "D3(BJ)_dispersion's_part_of_PBE0's_value_kJ_per_mol": 19.4}, "the_broken_bond_in_PBE0-D3(BJ)": {"ligand": "NEt2", "distances_Å": {"Te–N": 1.965}, "bond_order": 1.03, "relaxed_force_constant_N_per_m": 317, "ligand's_intrinsic_charge_e": -0.18, "ligand's_Bader_charge_e": -0.36, "electronic_energy_to_part_the_unrelaxed_fragments_kJ_per_mol": 240, "their_relaxation_afterwards_kJ_per_mol": {"the rest": -4, "the ligand": -14}}, "ceilings_on_the_rate": {"method": "A rough ceiling, as no path was searched: the equilibrium constant, times the rate at which the two products would rejoin if every collision of hard spheres 5 Å across did so, and at most kT/h. A barrier to rejoining, a change of spin or the need to line up makes the real rate lower, perhaps by powers of ten. It's the forward rate alone, in the high-pressure limit, so a small molecule at a reactor's pressure can be far slower, and a surface far faster. The rates aren't checked against measurements, and an error of 10 kJ/mol changes one 8-fold at 300 °C. The methods share their entropies, whose error can be tenfold too, and isn't in the spread.", "200 °C": {"log10_of_the_rate_per_s": {"ωB97M-V": -1.9, "PBE0-D3(BJ)": -2.0, "r²SCAN-D4": -0.6, "ωB97M(2)": -3.7, "CCSD(T)": -3.4}, "spread_across_methods_in_powers_of_ten": 3.1, "in_ωB97M-V": {"set_by": "the products' parting", "ΔH_kJ_per_mol": 184, "log10_of_the_prefactor_of_exp(−ΔH/RT)_per_s": 18.4}}, "300 °C": {"log10_of_the_rate_per_s": {"ωB97M-V": 1.7, "PBE0-D3(BJ)": 1.6, "r²SCAN-D4": 2.7, "ωB97M(2)": 0.2, "CCSD(T)": 0.4}, "spread_across_methods_in_powers_of_ten": 2.5, "in_ωB97M-V": {"set_by": "the products' parting", "ΔH_kJ_per_mol": 184, "log10_of_the_prefactor_of_exp(−ΔH/RT)_per_s": 18.4}}, "400 °C": {"log10_of_the_rate_per_s": {"ωB97M-V": 4.2, "PBE0-D3(BJ)": 4.1, "r²SCAN-D4": 5.0, "ωB97M(2)": 2.9, "CCSD(T)": 3.1}, "spread_across_methods_in_powers_of_ten": 2.2, "in_ωB97M-V": {"set_by": "the products' parting", "ΔH_kJ_per_mol": 183, "log10_of_the_prefactor_of_exp(−ΔH/RT)_per_s": 18.3}}}, "species": [{"species": "TeCl(NEt2)", "name": "chloro(diethylamido)tellurium", "formula": "C4H10ClNTe", "spin": "singlet", "starts_relaxed": {"by the learned potential": 40, "by DFT, until clearly higher": 3}, "in_PBE0-D3(BJ)": {"bonds_to_the_centre": [{"ligand": "Cl", "count": 1, "distances_Å": {"Te–Cl": 2.388}, "bond_order": 0.75, "relaxed_force_constant_N_per_m": 176, "ligand's_intrinsic_charge_e": -0.4}, {"ligand": "NEt2", "count": 1, "distances_Å": {"Te–N": 1.965}, "bond_order": 1.03, "relaxed_force_constant_N_per_m": 317, "ligand's_intrinsic_charge_e": -0.18}], "angles_degrees": {"Cl–Te–N": [103]}, "centre's_charge_e": {"intrinsic": 0.58, "Bader": 0.89}, "dipole_moment_D": 2.93, "highest_filled_level_eV": -6.15, "orbital_gap_eV": 4.28, "zero_point_energy_kJ_per_mol": 368.0, "entropy_at_298_K_J_per_mol_K": 423, "strongest_harmonic_infrared_bands_[cm⁻¹,km/mol]": [[329, 59], [1410, 42], [3021, 54], [3053, 49], [3132, 60]], "atoms_Å": "Te 0.000 0.000 0.000; Cl 0.376 0.141 -2.354; C -2.671 -2.036 0.282; C -1.364 -2.654 -0.159; N -0.184 -1.933 0.306; C 1.026 -2.746 0.378; C 1.552 -3.236 -0.959; H -2.812 -1.046 -0.155; H -2.707 -1.938 1.368; H -3.503 -2.666 -0.038; H -1.354 -2.763 -1.251; H -1.284 -3.665 0.255; H 1.792 -2.157 0.884; H 0.799 -3.601 1.026; H 1.801 -2.395 -1.608; H 0.821 -3.860 -1.476; H 2.453 -3.835 -0.809"}}, {"species": "TeCl", "name": "tellurium monochloride", "formula": "ClTe", "spin": "doublet", "⟨S²⟩_in_ωB97M-V": 0.753, "starts_relaxed": {"by the learned potential": 8, "by DFT, until clearly higher": 1}, "in_PBE0-D3(BJ)": {"bonds_to_the_centre": [{"ligand": "Cl", "count": 1, "distances_Å": {"Te–Cl": 2.31}, "bond_order": 1.04, "relaxed_force_constant_N_per_m": 254, "ligand's_intrinsic_charge_e": -0.27}], "centre's_charge_e": {"intrinsic": 0.27, "Bader": 0.44}, "centre's_intrinsic_spin_population": 0.92, "dipole_moment_D": 1.35, "highest_filled_level_eV": -6.43, "orbital_gap_eV": 2.1, "zero_point_energy_kJ_per_mol": 2.4, "entropy_at_298_K_J_per_mol_K": 253, "strongest_harmonic_infrared_bands_[cm⁻¹,km/mol]": [[394, 27]], "atoms_Å": "Te 0.000 0.000 0.000; Cl -0.025 -2.109 0.943"}}, {"species": "NEt2", "name": "diethylaminyl radical", "formula": "C4H10N", "smiles": "CC[N]CC", "spin": "doublet", "⟨S²⟩_in_ωB97M-V": 0.754}], "run_times": ["search over shapes, conformers and spins, with the learned potential OrbMol-v2, 3 runs (2 to 17 atoms): 8 to 174 s each on 4 vCPUs (AMD EPYC).", "PBE0-D3(BJ) relaxations and vibrations, in the DFT code (17 atoms): 267 s on 8 vCPUs (AMD EPYC).", "single points in four functionals, with PBE0's charges and bond orders, in the DFT code (17 atoms): 189 s on 8 vCPUs (AMD EPYC).", "PBE0-D3(BJ) relaxations and vibrations, in the DFT code, 2 runs (2 to 15 atoms): 47 to 48 s each on 4 vCPUs (AMD EPYC).", "single points in four functionals, with PBE0's charges and bond orders, in the DFT code, 2 runs (2 to 15 atoms): 40 to 64 s each on 4 vCPUs (AMD EPYC).", "PBE0 single points without and with spin–orbit coupling, in the DFT code (17 atoms): 18 s on 8 vCPUs (AMD EPYC).", "CCSD(T) in a triple-zeta basis, and MP2 in a quadruple-zeta one, in the DFT code, 2 runs (15 to 17 atoms): 129 to 256 s each on 16 vCPUs (AMD EPYC).", "PBE0 single points without and with spin–orbit coupling, in the DFT code, 2 runs (2 to 15 atoms): 13 to 57 s each on 4 vCPUs (AMD EPYC).", "CCSD(T) in a triple-zeta basis, and MP2 in a quadruple-zeta one, in the DFT code (2 atoms): 16 s on 4 vCPUs (AMD EPYC).", "PBE0-D3(BJ) single points of the two unrelaxed fragments, in the DFT code (2 atoms): 11 s on 4 vCPUs (AMD EPYC)."]}